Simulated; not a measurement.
{"material": "amorphous SiO₂/largely crystalline HfO₂ with an oxide layer of Sm, at 3.6×10¹⁴ cations/cm²", "family": "thinner and thicker dipole layers between amorphous silica and largely crystalline hafnia", "design": {"dopant": "Sm", "codopant": null, "share": 50, "cations": 4}, "added_cations_1e14_per_cm2": {"Sm": 3.63}, "method": "Learned potentials made this structure. NEP89 quenched the two films, and PET-MAD relaxed them, and then, with every mass set to 25 u, melted the middle of the stack at 5000 K, held it at 3200 K for 4.5 ps, cooled it to 1400 K in 9 ps and then to 100 K, and relaxed it. r²SCAN in our DFT code at 500 eV (PAW, Γ point, dipole correction) then relaxed it for up to 12 steps, towards 0.12 eV/Å. Atoms tagged 0 stayed where the potentials put them, and those tagged 2 moved as one body. The undoped stacks' and crystalline oxides' values were calculated beforehand in our DFT code, with the same PAW files. A threshold shift is the vacuum step of a blank, which is the same stack with a layer of HfO₂, less this stack's. The learned potential is poor for open 4f shells, so it melted Y in place of Sm, and only the DFT relaxation tells the two apart. There Sm is trivalent, with its 4f electrons held in the core, so their levels are left out of the gap. The blank's layer has as many cations as this one. What HSE06 adds to the blank is taken from a blank with eight. No cell was tested for whether bonds still join the silica to the hafnia.", "check_against_measurements": "At this dose the method failed its check. With La, Al and Y, mean shifts from the blank were 0.165 V off, where predicting no shift gives 0.166, though the three came out in the measured order. From the stack with no layer, which wasn't the check's zero, they were 0.05 V off. The measured values were interpolated or scaled from other doses, and the other elements and quantities are unchecked at this one. No measured shift was compared for Sm.", "limits": "There is no silicon channel, gate metal or fixed charge, and the layer was put at the interface by hand. The potentials have no explicit long-range electrostatics. PET-MAD's energies favour large dipoles more than r²SCAN's do, so it probably exaggerates differences between layers. The slab's free faces can set its gap. The melt's height is fixed by an assumed volume for each oxide, which the added thickness mostly repeats.", "note": "This is one small glass. Its step scatters from glass to glass by 0.6 to 1.2 V, depending on the layer, so only the mean of many is a prediction. A state's shares are as our DFT code divides it among the atoms, and another division would give other shares.", "caution": "Some of these results are doubtful; see the notes after them.", "zero_of_the_shifts": "The blank only adds HfO₂ to HfO₂, which should shift nothing, yet its vacuum step lies 0.21 ± 0.05 V from that of the stack with no layer, for an unknown cause. So the zero of these shifts is unsure by about that much, and those from the blank were mostly more negative than the measured ones.", "threshold_shift_of_all_cells_V": {"mean": -0.344, "standard_error": 0.074, "cells": 128, "mean_from_the_stack_with_no_layer": -0.13}, "r2SCAN": {"vacuum_step_hafnia_less_silica_eV": -0.961, "slab_gap_eV": 4.353, "highest_filled_state_shares": {"O": 0.92, "Si": 0.0, "Hf": 0.05, "Sm": 0.03}, "lowest_empty_state_shares": {"O": 0.39, "Si": 0.0, "Hf": 0.61, "Sm": 0.0}, "threshold_shift_V": -0.745, "largest_force_left_eV_per_angstrom": 0.118, "dopants": {"Sm": {"effective_coordination_number": 4.96, "oxygen_bond_angstrom": 2.276, "share_of_its_oxygens_on_Si": 0.31, "share_of_its_oxygens_on_Hf": 0.69}}, "Si_O_Si_bridges": 44, "oxygens_on_one_Si": 7, "O_O_bonds": 0}, "structure_from_the_learned_potentials": {"cell_angstrom": [10.5, 10.5, 28.0], "elements": "O O O O O Si Si O Si Si Si Si O O O O O O Si O O O Si O Si Si O Si Si O O O O O O Si O O O O Si O O O O Si Si Si O O O Si Si Si O O O O O O O Si O O O Si O O Si Si O O Hf Hf O Hf Hf O Hf O O O O O Hf O O O O Hf O O Hf Hf Hf Hf Hf O Hf O O Hf Hf O O O O O O O O Hf O O Hf O Hf O O O O O Hf O O Hf O O O O O Hf O O O O Hf O Hf O O O Hf O Sm O O Sm O Sm O O O Sm", "tags": "1110001010101101001111000100110001011100111010110101001111011100011100002121211222111211111221211111222121112222222222212111111221222111211212221111111111", "positions_angstrom": [[7.791, 0.54, 10.227], [1.133, 7.962, 9.484], [9.47, 8.632, 12.782], [3.056, 2.138, 5.328], [9.836, 2.84, 7.621], [6.588, 8.017, 8.578], [9.236, 7.122, 12.171], [6.633, 6.939, 7.374], [2.698, 8.224, 9.292], [5.746, 5.693, 6.886], [5.84, 2.708, 11.529], [9.728, 3.36, 6.067], [9.581, 6.885, 10.588], [0.206, 1.142, 17.015], [7.892, 8.933, 8.423], [9.91, 9.715, 10.3], [4.562, 0.267, 6.496], [6.863, 2.815, 7.561], [6.315, 7.558, 11.674], [1.851, 10.224, 14.557], [7.506, 2.675, 11.771], [6.409, 7.366, 10.06], [1.737, 2.535, 6.162], [1.404, 1.349, 7.238], [3.181, 6.99, 6.741], [0.51, 6.527, 9.888], [0.522, 5.616, 8.57], [4.098, 9.515, 7.362], [8.555, 9.445, 13.888], [3.671, 9.495, 12.851], [2.936, 9.624, 8.514], [5.341, 8.984, 8.251], [10.031, 4.957, 6.192], [9.801, 1.306, 11.893], [1.696, 6.51, 6.34], [0.304, 0.435, 10.935], [3.44, 8.129, 10.692], [2.216, 7.308, 12.962], [3.284, 7.019, 8.376], [5.412, 4.876, 8.247], [5.984, 10.429, 12.9], [0.664, 1.465, 9.721], [4.939, 7.078, 12.452], [1.871, 3.975, 6.93], [5.285, 3.809, 12.531], [6.883, 3.196, 5.966], [1.378, 5.828, 12.619], [2.486, 0.161, 13.113], [3.531, 8.483, 6.239], [1.484, 10.352, 11.834], [0.426, 2.668, 5.206], [3.576, 7.98, 12.27], [5.512, 3.273, 8.361], [0.095, 1.511, 8.194], [10.31, 6.197, 12.978], [7.625, 6.732, 12.267], [1.428, 5.769, 10.99], [2.091, 4.653, 13.347], [6.562, 4.777, 5.837], [5.484, 1.161, 11.986], [7.726, 0.269, 12.959], [8.708, 10.068, 9.252], [9.449, 0.382, 8.096], [4.343, 6.039, 6.161], [8.344, 2.953, 5.359], [8.223, 1.233, 11.646], [5.534, 2.871, 9.937], [6.185, 9.161, 11.895], [0.892, 5.282, 7.032], [4.426, 1.811, 6.119], [4.299, 2.592, 7.542], [5.72, 2.302, 5.271], [7.362, 1.773, 22.364], [0.241, 2.612, 18.61], [2.109, 0.63, 22.783], [0.617, 8.249, 18.601], [3.861, 1.78, 22.363], [10.491, 6.466, 18.032], [8.877, 0.15, 17.052], [2.106, 5.883, 22.791], [0.358, 3.033, 20.785], [9.109, 8.323, 22.733], [3.618, 7.968, 15.326], [2.088, 9.602, 19.164], [3.738, 3.065, 18.679], [5.614, 0.63, 22.786], [1.423, 6.249, 15.68], [3.359, 1.838, 15.836], [2.985, 1.645, 13.036], [7.294, 2.695, 18.584], [9.075, 4.025, 19.081], [0.356, 5.559, 20.976], [3.856, 7.033, 22.361], [5.366, 1.254, 16.141], [9.109, 9.691, 21.254], [1.802, 8.053, 15.09], [7.214, 8.263, 18.597], [0.342, 3.966, 17.134], [9.07, 5.166, 17.178], [5.6, 4.16, 19.203], [9.106, 5.881, 22.794], [0.358, 1.776, 22.364], [5.61, 9.694, 21.258], [7.348, 3.981, 17.083], [5.608, 5.886, 22.79], [2.0, 4.218, 19.2], [8.786, 5.232, 15.266], [3.964, 10.082, 17.063], [7.361, 0.308, 20.966], [5.608, 3.072, 22.738], [9.11, 3.068, 22.746], [2.108, 9.697, 21.255], [2.106, 8.324, 22.727], [0.358, 8.285, 20.774], [7.359, 7.03, 22.363], [0.358, 0.312, 20.968], [9.108, 4.44, 21.272], [7.368, 3.031, 20.785], [5.605, 8.326, 22.733], [7.372, 1.382, 16.77], [3.86, 8.285, 20.775], [2.492, 7.157, 18.371], [1.805, 5.449, 17.447], [3.62, 4.462, 17.177], [7.694, 6.467, 17.987], [2.112, 0.504, 16.666], [1.087, 9.028, 16.764], [7.364, 8.28, 20.777], [3.858, 5.558, 20.978], [5.315, 1.907, 18.103], [3.862, 0.311, 20.971], [5.609, 4.446, 21.268], [2.111, 3.071, 22.738], [9.196, 9.205, 18.782], [5.323, 7.521, 17.742], [7.319, 9.24, 16.905], [0.357, 7.032, 22.36], [5.848, 5.971, 15.277], [3.89, 8.727, 18.576], [9.108, 0.625, 22.784], [2.225, 1.758, 18.374], [7.361, 5.557, 20.977], [2.106, 4.444, 21.267], [3.861, 3.033, 20.781], [7.016, 4.527, 14.362], [5.658, 9.51, 19.237], [8.962, 1.493, 18.761], [5.738, 8.192, 15.535], [5.657, 2.886, 15.085], [5.67, 5.41, 17.369], [7.359, 8.482, 14.202], [5.569, 10.443, 14.461], [9.308, 10.15, 15.082], [3.63, 3.335, 14.096]]}, "structure_after_r2SCAN": {"cell_angstrom": [10.5, 10.5, 28.0], "elements": "O O O O O Si Si O Si Si Si Si O O O O O O Si O O O Si O Si Si O Si Si O O O O O O Si O O O O Si O O O O Si Si Si O O O Si Si Si O O O O O O O Si O O O Si O O Si Si O O Hf Hf O Hf Hf O Hf O O O O O Hf O O O O Hf O O Hf Hf Hf Hf Hf O Hf O O Hf Hf O O O O O O O O Hf O O Hf O Hf O O O O O Hf O O Hf O O O O O Hf O O O O Hf O Hf O O O Hf O Sm O O Sm O Sm O O O Sm", "tags": "1110001010101101001111000100110001011100111010110101001111011100011100002121211222111211111221211111222121112222222222212111111221222111211212221111111111", "positions_angstrom": [[7.753, 0.578, 10.186], [1.092, 7.987, 9.431], [9.42, 8.585, 12.709], [3.056, 2.138, 5.328], [9.836, 2.84, 7.621], [6.588, 8.017, 8.578], [9.162, 7.078, 12.099], [6.633, 6.939, 7.374], [2.667, 8.224, 9.273], [5.746, 5.693, 6.886], [5.738, 2.659, 11.522], [9.728, 3.36, 6.067], [9.523, 6.887, 10.515], [0.091, 0.983, 16.942], [7.892, 8.933, 8.423], [9.861, 9.732, 10.311], [4.562, 0.267, 6.496], [6.863, 2.815, 7.561], [6.254, 7.52, 11.636], [1.738, 10.078, 14.547], [7.41, 2.654, 11.826], [6.365, 7.321, 10.023], [1.737, 2.535, 6.162], [1.404, 1.349, 7.238], [3.181, 6.99, 6.741], [0.468, 6.557, 9.851], [0.522, 5.616, 8.57], [4.098, 9.515, 7.362], [8.473, 9.378, 13.796], [3.593, 9.429, 12.85], [2.936, 9.624, 8.514], [5.341, 8.984, 8.251], [10.031, 4.957, 6.192], [9.738, 1.336, 11.875], [1.696, 6.51, 6.34], [0.259, 0.448, 10.945], [3.383, 8.109, 10.678], [2.132, 7.235, 12.898], [3.284, 7.019, 8.376], [5.412, 4.876, 8.247], [5.916, 10.367, 12.823], [0.651, 1.459, 9.723], [4.88, 7.058, 12.434], [1.871, 3.975, 6.93], [5.151, 3.729, 12.527], [6.883, 3.196, 5.966], [1.288, 5.77, 12.538], [2.406, 0.082, 13.146], [3.531, 8.483, 6.239], [1.415, 10.333, 11.846], [0.426, 2.668, 5.206], [3.495, 7.93, 12.25], [5.512, 3.273, 8.361], [0.095, 1.511, 8.194], [10.226, 6.144, 12.9], [7.566, 6.674, 12.182], [1.384, 5.772, 10.922], [1.94, 4.553, 13.232], [6.562, 4.777, 5.837], [5.406, 1.1, 11.92], [7.658, 0.218, 12.89], [8.684, 10.085, 9.244], [9.449, 0.382, 8.096], [4.343, 6.039, 6.161], [8.344, 2.953, 5.359], [8.162, 1.234, 11.625], [5.512, 2.854, 9.925], [6.113, 9.13, 11.786], [0.892, 5.282, 7.032], [4.426, 1.811, 6.119], [4.299, 2.592, 7.542], [5.72, 2.302, 5.271], [7.223, 1.548, 22.256], [0.104, 2.427, 18.525], [1.97, 0.404, 22.675], [0.476, 8.045, 18.524], [3.722, 1.555, 22.255], [10.369, 6.268, 17.969], [8.771, -0.038, 16.999], [1.967, 5.658, 22.683], [0.219, 2.808, 20.676], [8.97, 8.098, 22.624], [3.396, 7.792, 15.267], [1.963, 9.41, 19.024], [3.591, 2.837, 18.556], [5.474, 0.404, 22.678], [1.275, 6.066, 15.588], [3.234, 1.655, 15.933], [2.923, 1.557, 13.12], [7.175, 2.496, 18.487], [8.938, 3.822, 18.995], [0.217, 5.333, 20.868], [3.717, 6.808, 22.253], [5.24, 1.038, 16.11], [8.97, 9.466, 21.146], [1.588, 7.889, 15.01], [7.085, 8.074, 18.494], [0.204, 3.781, 17.042], [8.95, 5.004, 17.107], [5.448, 3.932, 19.09], [8.967, 5.656, 22.686], [0.219, 1.551, 22.256], [5.471, 9.469, 21.15], [7.286, 3.765, 16.952], [5.469, 5.66, 22.682], [1.886, 4.028, 19.084], [8.704, 5.22, 15.214], [3.867, 9.843, 16.968], [7.222, 0.083, 20.858], [5.469, 2.846, 22.63], [8.971, 2.843, 22.638], [1.969, 9.472, 21.146], [1.966, 8.099, 22.619], [0.219, 8.059, 20.666], [7.22, 6.805, 22.255], [0.219, 0.086, 20.86], [8.969, 4.215, 21.163], [7.229, 2.806, 20.677], [5.466, 8.1, 22.625], [7.253, 1.178, 16.722], [3.72, 8.06, 20.666], [2.36, 6.952, 18.275], [1.661, 5.261, 17.348], [3.426, 4.21, 16.986], [7.564, 6.275, 17.914], [1.987, 0.283, 16.696], [0.862, 8.845, 16.685], [7.224, 8.055, 20.668], [3.719, 5.332, 20.87], [5.196, 1.679, 18.066], [3.723, 0.086, 20.862], [5.47, 4.22, 21.16], [1.972, 2.846, 22.63], [9.066, 9.013, 18.711], [5.211, 7.338, 17.627], [7.236, 9.046, 16.8], [0.218, 6.807, 22.252], [5.679, 5.739, 15.053], [3.77, 8.497, 18.483], [8.968, 0.399, 22.676], [2.066, 1.533, 18.392], [7.222, 5.332, 20.869], [1.967, 4.219, 21.159], [3.722, 2.808, 20.673], [7.014, 4.26, 14.247], [5.526, 9.299, 19.133], [8.84, 1.292, 18.691], [5.585, 8.017, 15.383], [5.554, 2.691, 15.112], [5.522, 5.186, 17.208], [7.273, 8.41, 14.044], [5.495, 10.34, 14.374], [9.207, 10.07, 15.001], [3.488, 3.324, 14.244]]}, "notes_on_the_results": {"known_limit": "Where our DFT code holds a lanthanide's 4f shell in the core, it uses pslibrary's PAW files with an added f projector. That projector was set by agreement with VASP, so a repeat in VASP isn't wholly independent. "}, "run_times": ["melt and quench of 2 cells with the learned potential PET-MAD, 64 runs (154 atoms): 2,962 to 6,970 s each on 4 vCPUs (AMD EPYC).", "r²SCAN relaxation in our DFT code, 128 runs (154 atoms): 125 to 928 s each on 16 vCPUs (AMD EPYC, Intel Xeon).", "HSE06 single point in our DFT code, 4 runs (154 atoms): 391 to 704 s each on 16 vCPUs (AMD EPYC, Intel Xeon)."]}